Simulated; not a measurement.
{"formula": "Ca2CuFeO3Se", "space_group": "P4/nmm", "property": "relaxed structure and formation energy", "method": {"name": "r²SCAN", "program": "dft", "known_error": "On oxides and halides in our tests, it missed measured formation enthalpies by 0.07 eV per atom and volumes by 1% on average. Its competing phases and elements may have used any of our builds. Put on one zero, their energies agreed within 0.13 meV per atom in nine of ten, but about one magnetic run in fifty ended in another state."}, "notes": ["A learned potential took the relaxation's first steps, and DFT finished it. No distortion of lower symmetry was looked for, except any that an order of spins or orbitals brings, so the crystal may be unstable against one.", "The hull is built from a list of measured and predicted phases of these elements, in the same method. Most of those were relaxed by a learned potential and then loosely by DFT, which in a few left the potential's cell as it was.", "In our tests the cohesive energies of 22 transition metals missed by 0.4 eV per atom on average, and a compound carries its elements' errors in proportion.", "A label such as Ca1 counts that element's sites, in the structure's order.", "Our list of phases has no other structure of this formula, so none was compared.", "Its gap is called direct or indirect in the zone of the magnetic cell, which is twice as large as the crystal's primitive cell and folds its bands.", "r²SCAN can choose the wrong magnetic order, or give one to a crystal that really has none."], "caution": "Some of these results are doubtful; see the notes after them.", "values": {"formation_energy_eV_per_atom": -2.074, "energy_above_hull_meV_per_atom": 11, "cohesive_energy_eV_per_atom": 5.05, "band_gap_eV": 0.79, "gap_is_direct": true, "least_direct_gap_eV": 0.79, "density_g_per_cm3": 4.81, "volume_Å3_per_atom": 14.1, "magnetic_order": "antiferromagnetic", "kind_of_order_is_decided_in_this_method": true, "net_moment_μB_per_formula_unit": 0.0, "dimensions_of_bonding": 3, "is_polar": false, "nearest_neighbours_Å": {"Fe–O": 1.88, "Ca–O": 2.22, "Cu–Se": 2.49}, "neighbours": {"Ca1": "4 O at 2.42 Å and 4 Se at 3.08 Å [CaO₄Se₄ square antiprism]", "Ca2": "9 O (1 at 2.22, 4 at 2.67 and 4 at 2.74 Å)", "Cu": "4 Se at 2.49 Å and 4 Cu at 2.71 Å [CuSe₄ tetrahedron, angles 100 to 114°]", "Fe": "5 O (1 at 1.88 and 4 at 1.95 Å), 8 Ca (4 at 3.11 and 4 at 3.26 Å) and 1 Se at 3.26 Å", "O1": "1 Fe at 1.88 Å and 5 Ca (1 at 2.22 and 4 at 2.74 Å)", "O2": "2 Fe at 1.95 Å (160° apart) and 4 Ca (2 at 2.42 and 2 at 2.67 Å)", "Se": "4 Cu at 2.49 Å, 4 Ca at 3.08 Å and 1 Fe at 3.26 Å"}, "shortest_distances_of_other_pairs_Å": {"Ca–Ca": 3.33, "Ca–Cu": 3.6, "Fe–Fe": 3.83}, "lowest_mixture_of_other_formulas": [{"formula": "Ca2Fe2O5", "space_group": "Pnma", "share_of_atoms": 0.562, "formation_energy_eV_per_atom": -2.422, "structure_is_from": "the Materials Project"}, {"formula": "Cu3Se2", "space_group": "P-42_1m", "share_of_atoms": 0.156, "formation_energy_eV_per_atom": -0.191, "structure_is_from": "the Materials Project"}, {"formula": "CaO", "space_group": "Fm-3m", "share_of_atoms": 0.125, "formation_energy_eV_per_atom": -3.219, "structure_is_from": "the Materials Project"}, {"formula": "CaSe", "space_group": "Fm-3m", "share_of_atoms": 0.125, "formation_energy_eV_per_atom": -2.324, "structure_is_from": "the Materials Project"}, {"formula": "Cu", "share_of_atoms": 0.031}], "energy_above_that_mixture_meV_per_atom": 11}, "structure": {"origin_choice": 2, "cell": {"a": 3.835, "c": 15.341}, "sites": [["Ca", "2c", 0.25, 0.25, 0.199], ["Ca", "2c", 0.25, 0.25, 0.4158], ["Cu", "2a", 0.75, 0.25, 0], ["Fe", "2c", 0.25, 0.25, 0.6836], ["O", "2c", 0.25, 0.25, 0.5608], ["O", "4f", 0.75, 0.25, 0.2947], ["Se", "2c", 0.25, 0.25, 0.896]], "relaxed_in": "r²SCAN", "before_relaxation": {"source": "a calculated one from the Open Quantum Materials Database", "space_group": "P4/nmm", "origin_choice": 2, "cell": {"a": 3.868, "c": 15.151}, "sites": [["Ca", "2c", 0.25, 0.25, 0.1975], ["Ca", "2c", 0.25, 0.25, 0.4153], ["Cu", "2a", 0.75, 0.25, 0], ["Fe", "2c", 0.25, 0.25, 0.686], ["O", "2c", 0.25, 0.25, 0.5611], ["O", "4f", 0.75, 0.25, 0.2933], ["Se", "2c", 0.25, 0.25, 0.8958]]}}, "notes_on_the_results": {"notes": ["Through its 4 O and 4 Se, Ca1 shares faces with 5 Ca and 4 Fe, edges with 4 Cu, and corners with 8 Ca and 8 Cu. Through its 9 O, Ca2 shares faces with 5 Ca and 4 Fe, edges with 4 Ca, and corners with 8 Ca and 1 Fe. Through its 4 Se, Cu shares edges with 4 Ca and 4 Cu, and corners with 8 Ca, 4 Cu (Cu–Se–Cu 100°) and 4 Fe. Through its 5 O and 1 Se, Fe shares faces with 8 Ca, and corners with 1 Ca, 4 Cu and 4 Fe (Fe–O–Fe 160°).", "The formation energy is relative to fcc Ca, fcc Cu, ferromagnetic bcc Fe, O₂ molecules and trigonal Se.", "Without a U, the gap in r²SCAN of a compound with moments on an open d shell can be several times too narrow."]}, "run_times": {"relaxation_and_ground_state": ["r²SCAN single point, 5 runs (16 atoms): from 12 s (196 k-points, light settings) to 32 s (196 k-points, spin-polarised, light settings) on 4 vCPUs (AMD EPYC), summing to 1.7 min.", "r²SCAN single point, 7 runs (spin-polarised): from 15 s (16 atoms, 256 k-points, light settings) to 52 s (32 atoms, 128 k-points, light settings) on 16 vCPUs (AMD EPYC), summing to 3.1 min.", "r²SCAN relaxation, 2 runs (spin-polarised): 16 s (16 atoms, 196 k-points, 6 steps) and 38 s (32 atoms, 50 k-points, 5 steps) on 16 vCPUs (AMD EPYC).", "r²SCAN single point with band energies, 6 runs (32 atoms, 100 k-points, spin-polarised): from 39 s (bands at 8 k-points) to 80 s (bands at 19 k-points) on 16 vCPUs, summing to 5.4 min.", "Together these used 2.6 vCPU-hours."]}}